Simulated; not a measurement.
{"formula": "CaZn10Ga2", "space_group": "Fmmm", "property": "plasma frequency and Fermi velocity", "method": {"name": "r²SCAN", "program": "The DFT code and BoltzTraP2 26.3.1", "known_error": "In our tests on 28 metals, its plasma frequencies missed the measured ones by 13% in the median and were mostly too high, most of all in the magnets Fe and FeSn, at 1.7 and 2.6 times the measured."}, "notes": ["BoltzTraP2 interpolated the bands from 2215 irreducible k-points. The sums over the Fermi surface are at 300 K, without spin–orbit coupling. The plasma frequency is Drude's, unscreened. All electrons are taken to have one mean free path λ, which isn't calculated. Correlations that make electrons heavier are left out."], "values": {"plasma_frequency_eV": 5.81, "rms_fermi_velocity_1e5_m_per_s": 9.55, "resistivity_times_mean_free_path_1e-16_ohm_m2": 15.1, "lowest_plasma_frequency_eV": 5.09, "highest_plasma_frequency_eV": 6.94, "resistivity_times_mean_free_path_along_best_axis_1e-16_ohm_m2": 11.3, "resistivity_times_mean_free_path_along_worst_axis_1e-16_ohm_m2": 19.0}, "structure": {"cell": {"a": 5.299, "b": 12.448, "c": 12.454}, "sites": [["Ca", "4a", 0, 0, 0], ["Zn", "8d", 0.25, 0, 0.25], ["Zn", "16m", 0, 0.1084, 0.3886], ["Zn", "16m", 0, 0.1762, 0.1805], ["Ga", "8e", 0.25, 0.25, 0]], "relaxed_in": "r²SCAN", "starting_structure": "a calculated one from the Alexandria database"}, "ground_state": {"method": "r²SCAN", "program": "dft", "energy_above_hull_meV_per_atom": 80, "magnetic_order": "none"}, "notes_on_the_results": {"notes": ["The plasma frequency is 6.94 eV along a, 5.23 along c and 5.09 along b, with a root mean square of 5.81. On their own k-mesh, these sums have 0.22 states per eV and atom at the Fermi level.", "The resistivity times λ is 11.3 × 10⁻¹⁶ Ω m² along a, 17.4 along c and 19.0 along b, with a harmonic mean of 15.1.", "The remaining notes are on the crystal's structure and ground state.", "The crystal's relaxation began in space group C2/m with 13 atoms in the primitive cell, and ended within 0.03 Å of the higher symmetry of space group Fmmm."]}, "run_times": {"this_property": ["r²SCAN single point with band energies, 7 runs (13 atoms, 240 k-points): from 11 s (bands at 318 k-points) to 44 s (bands at 2,215 k-points) on 16 vCPUs, summing to 3.7 min.", "BoltzTraP2, band interpolation and Boltzmann transport, 4 runs (13 atoms, 6 bands): from 10 s (125 irreducible k-points) to 30 s (2,215 irreducible k-points) on 4 vCPUs (Intel Xeon), summing to 68 s.", "Together these used 64 vCPU-minutes."]}}